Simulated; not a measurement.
{"formula": "Pd8Ag2Bi", "space_group": "C2/m", "property": "plasma frequency and Fermi velocity", "method": {"name": "r²SCAN", "program": "The DFT code and BoltzTraP2 26.3.1", "known_error": "In our tests on 28 metals, its plasma frequencies missed the measured ones by 13% in the median and were mostly too high, most of all in the magnets Fe and FeSn, at 1.7 and 2.6 times the measured."}, "notes": ["BoltzTraP2 interpolated the bands from 7454 irreducible k-points. The sums over the Fermi surface are at 300 K, without spin–orbit coupling. The plasma frequency is Drude's, unscreened. All electrons are taken to have one mean free path λ, which isn't calculated. Correlations that make electrons heavier are left out."], "structure": {"cell": {"a": 14.377, "b": 4.081, "c": 6.214, "beta": 104.06}, "sites": [["Pd", "4i", 0.0908, 0, 0.4582], ["Pd", "4i", 0.1824, 0, 0.9097], ["Pd", "4i", 0.3607, 0, 0.8166], ["Pd", "4i", 0.4551, 0, 0.2777], ["Ag", "4i", 0.2734, 0, 0.3621], ["Bi", "2a", 0, 0, 0]], "relaxed_in": "r²SCAN", "starting_structure": "a calculated one from the Alexandria database"}, "values": {"plasma_frequency_eV": 3.7, "rms_fermi_velocity_1e5_m_per_s": 4.58, "resistivity_times_mean_free_path_1e-16_ohm_m2": 18.3, "lowest_plasma_frequency_eV": 3.18, "highest_plasma_frequency_eV": 4.08, "resistivity_times_mean_free_path_along_best_axis_1e-16_ohm_m2": 15.5, "resistivity_times_mean_free_path_along_worst_axis_1e-16_ohm_m2": 22.9}, "ground_state": {"method": "r²SCAN", "program": "dft", "energy_above_hull_meV_per_atom": 3, "magnetic_order": "none"}, "notes_on_the_results": {"notes": ["The plasma frequency is 4.08 eV at 18° from [101], 3.77 at 26° from [10−1] and 3.18 along b, with a root mean square of 3.70. On their own k-mesh, these sums have 0.40 states per eV and atom at the Fermi level.", "The resistivity times λ is 15.5 × 10⁻¹⁶ Ω m² at 19° from the normal to the bc plane, 18.0 at 19° from c and 22.9 along b, with a harmonic mean of 18.3."]}, "run_times": {"this_property": ["r²SCAN single point with band energies, 21 runs (11 atoms, 280 k-points): from 15 s (bands at 348 k-points) to 68 s (bands at 829 k-points) on 16 vCPUs, summing to 9.2 min.", "BoltzTraP2, band interpolation and Boltzmann transport, 4 runs (11 atoms, 8 bands): from 4 s (128 irreducible k-points) to 53 s (2,646 irreducible k-points) on 4 vCPUs (AMD EPYC), summing to 72 s.", "BoltzTraP2, band interpolation and Boltzmann transport (11 atoms, 8 bands, 7,454 irreducible k-points): 3.0 min on 32 vCPUs (AMD EPYC).", "Together these used 4.1 vCPU-hours."]}}